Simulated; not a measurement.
{"formula": "K3Np2TiS6", "space_group": "C2/m", "property": "refractive index and optical absorption", "method": {"name": "r²SCAN by independent particles, moved to HSE06's gap, without excitons, local fields, phonons or spin–orbit coupling", "program": "dft", "known_error": "In our test on PbTe, whose gap spin–orbit coupling nearly closes, this method falsely made it a solar cell of 28% efficiency."}, "notes": ["Spin–orbit coupling, which is left out, splits a partly filled f shell, and may change the gap and this spectrum markedly.", "HSE06 can hold up moments and open a false gap in a compound that is really a metal, as many with one d electron or a mixed valence are.", "The onsets share the error of HSE06's gap. We have no test on such magnets, and in our tests on four magnetic dioxides of actinides HSE06 missed the measured gap by 0.3 eV on average.", "Coordinates of k are in the reciprocal axes of the conventional cell.", "The remaining notes are on the crystal's structure and ground state.", "A partly filled 5f shell has several states in r²SCAN, and a calculation can end in one that is up to 0.1 eV per atom above the lowest, with another gap and another ranking of the magnetic orders.", "The ground state's moments on neptunium are the spins alone, without the orbital moments that spin–orbit coupling brings. The real moments on neptunium, and their order, may be quite different, or they may vanish.", "r²SCAN puts the filled 5f levels of neptunium too high and the empty ones too low, so the real gap may be much wider than r²SCAN's.", "With spin–orbit coupling a gap in r²SCAN is usually too narrow, so it needn't be nearer the real one than the gap without.", "r²SCAN can choose the wrong magnetic order, or give one to a crystal that really has none."], "caution": "Some of these results are doubtful; see the notes after them.", "structure": {"cell": {"a": 6.946, "b": 12.045, "c": 7.689, "beta": 107.85}, "sites": [["K", "2a", 0, 0, 0], ["K", "4g", 0, 0.3307, 0], ["Np", "4h", 0, 0.1651, 0.5], ["Ti", "2d", 0, 0.5, 0.5], ["S", "4i", 0.2552, 0, 0.7018], ["S", "8j", 0.2201, 0.3457, 0.699]], "relaxed_in": "r²SCAN", "starting_structure": "a calculated one from the Alexandria database"}, "values": {"refractive_index_at_long_wavelengths": 2.58, "electronic_permittivity": 6.82, "refractive_index_at_589_nm": 1.69, "refractive_index_at_589_nm_by_polarisation": {"at 30° from b": 0.98, "at 30° from a": 1.85, "perpendicular to the ab plane": 2.25}, "birefringence_at_long_wavelengths": 0.914, "birefringence_at_589_nm": 1.27, "abbe_number": null, "onset_of_direct_absorption_at_1_per_μm_eV": 1.38, "onset_above_band_gap_eV": 0.26, "onset_of_direct_absorption_at_10_per_μm_eV": 1.48, "direct_absorption_at_589_nm_per_μm": 14, "efficiency_of_an_ideal_solar_cell_0.5_μm_thick_by_direct_absorption_percent": 25.4}, "ground_state": {"method": "r²SCAN", "program": "dft", "energy_above_hull_meV_per_atom": 39, "magnetic_order": "ferromagnetic", "kind_of_order_is_decided_in_this_method": false}, "notes_on_the_results": {"notes": ["Spin–orbit coupling takes much of r²SCAN's gap, so this spectrum, which lacks it, may be far from the real one.", "Every transition is moved up by 1.04 eV, which makes the least direct gap 1.38 eV, as in HSE06. The band gap in HSE06 is 1.13 eV, and without phonons nothing is absorbed between the two.", "The transition across r²SCAN's least direct gap, at the zone-boundary point k = (0, 1, 0), is weak: its Kane energy 2|p|²/m is 0.46 eV, as a mean over polarisations. That is summed over the 2 transitions within about 0.03 eV of the lowest. The first transition at that point whose mean Kane energy is 1 eV or more lies 2.40 eV higher. But absorption is strong just above that gap, so the transition across the least direct gap doesn't describe the edge.", "Some polarisation reaches 1 per μm at 1.38 eV, and at 1.75 eV all of them do, a spread of 0.37 eV. The first polarisation lies at 9° from b and the last perpendicular to the ab plane, 89° apart.", "Up to 8 eV, the mean ε₂, smoothed by 0.1 eV, has peaks of 9.4 at 1.6 eV, 2.1 at 2.9 eV and 5.6 at 5.6 eV.", "Light of 589 nm lies above the direct gap, so the index there is the real part of a complex one, which we haven't tested and which can change fast with the wavelength. The mean index rises by 0.5126 from 656 to 486 nm, for an Abbe number of 1.3, which doesn't count, since the crystal absorbs at or near those wavelengths.", "The mean indices, the absorption, its onsets and the efficiency are from n and k averaged over the three principal polarisations, whose permittivities are the eigenvalues of the complex tensor. The electronic permittivity is the mean of those eigenvalues in the static limit, and so needn't be the mean index squared. At 589 nm the three polarisations have indices of 0.98, 1.85 and 2.25, and coefficients 4πk/λ of 30, 9.2 and 1.8 per μm. The onsets that are given for single polarisations are for linear ones, which needn't be these. Where the polarisations differ much, a real film or powder can be far from their mean, depending on its grains' size and orientation. Strong transitions at lower photon energies push at least one polarisation's ε₁ near or below zero there. Local fields and those transitions' lifetimes would move and weaken that resonance, so the values at this wavelength are only rough.", "Sunlight (AM1.5G) offers 43.6 mA/cm² above the band gap of 1.13 eV, of which a film 500 nm thick on a mirror, with no reflection at its front, absorbs 33.5 by direct transitions. With only the radiative loss of a perfect absorber with that gap, a film's efficiency would be 25.4%. That is as uncertain as the absorption near the edge.", "The shift exceeds the gap that it corrects, so the strength of the absorption near the edge is uncertain. Where that absorption is strong, the index is uncertain too, even at long wavelengths. In a magnet one shift for all transitions is crude, and those within an ion's own shell, which colour many such crystals, are missing. Its magnetic order, with its orbitals, has less symmetry than the given structure, and so adds to any difference between polarisations. Domains, or warmth, would average that part out. With Np, spin–orbit coupling could lower the edge by anything from almost nothing to about 1.2 eV, and no value from this spectrum is corrected for that. If p, d or f levels of Np form a band edge, spin–orbit coupling mixes them, which can brighten a weak or forbidden transition, though not one that parity forbids, and can shrink the spread between polarisations. r²SCAN misplaces the f levels of Np, so the transitions from or to them are unreliable.", "The remaining notes are on the crystal's structure and ground state.", "The magnetic order is undecided, since an order that lay near or below parallel spins in rougher runs has no final run on this structure.", "A distortion to a lower symmetry strains the crystal by up to 0.5% and shifts atoms by up to 0.04 Å, which is averaged out in the structure that is given."]}, "run_times": {"this_property": ["HSE06 single point with band energies, 2 runs (12 atoms, 3×3×3 k-mesh, bands at 12 k-points, spin-polarised): 12 to 15 min each on 16 vCPUs (Intel Xeon).", "PBEsol+U single point, 2 runs (12 atoms, 12 k-points, spin-polarised): 12 s to 3.7 min each on 4 vCPUs (Intel Xeon).", "PBEsol+U search for the lowest filling of the orbitals (12 atoms, 12 k-points, spin-polarised, light settings): 6.4 min on 4 vCPUs (Intel Xeon).", "r²SCAN single point with independent-particle optics, 2 runs (12 atoms, 160 k-points, spin-polarised): 4.0 min (1 k-point for the optics, 45 empty bands) and 22 min (85 empty bands, k·p interpolation between the k-points) on 16 vCPUs (Intel Xeon).", "Together these used 15 vCPU-hours."]}}